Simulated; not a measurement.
{"formula": "Ba3V4O13", "space_group": "C2/c", "property": "elastic stiffness", "method": {"name": "r²SCAN, from the stresses under strains of about 1% with the atoms relaxed, at 0 K", "program": "dft", "known_error": "In our tests of r²SCAN on semiconductors and insulators without moments, the bulk modulus was typically 6% from the measured one (167 crystals), and the shear modulus 4%, mostly too high (57)."}, "notes": ["The constants are the independent ones, in Voigt's notation, with x along a and y in the plane of a and b.", "The first three moduli are a polycrystal's, as Hill's means of Reuss's and Voigt's bounds, and they give the sound speeds and the Debye temperature. The hydrostatic bulk modulus is a single crystal's, in the limit of zero pressure. The minimum conductivity is Cahill's estimate of what vibrations alone would carry in the same solid fully disordered, at high temperature, and isn't the crystal's.", "An elastically stable crystal can still have unstable vibrations.", "The remaining notes are on the crystal's structure and ground state.", "In our tests on thirteen oxides of pentavalent V, the gap in r²SCAN was from 13% narrower than the measured one to 30% wider, and more often wider."], "values": {"bulk_modulus_GPa": 45.5, "shear_modulus_GPa": 15.4, "young_modulus_GPa": 41.6, "poisson_ratio": 0.35, "elastically_stable": true, "elastic_constants_GPa": {"C11": 99.5, "C12": 39.0, "C13": 38.7, "C22": 65.5, "C23": 35.5, "C33": 56.4, "C44": 14.1, "C55": 16.1, "C66": 20.4, "C15": 1.1, "C25": -3.4, "C35": -13.7, "C46": -3.0}, "density_g_per_cm3": 4.05, "hydrostatic_bulk_modulus_GPa": 41.3, "bulk_modulus_bounds_GPa": [41.3, 49.8], "shear_modulus_bounds_GPa": [13.5, 17.3], "universal_anisotropy_index": 1.6, "bulk_over_shear_modulus": 2.95, "young_moduli_along_x_y_z_GPa": [61.7, 39.4, 23.1], "linear_compressibilities_along_x_y_z_per_TPa": [0.74, 6.43, 17.0], "longitudinal_sound_speed_km_per_s": 4.04, "transverse_sound_speed_km_per_s": 1.95, "mean_sound_speed_km_per_s": 2.19, "debye_temperature_K": 255, "minimum_lattice_thermal_conductivity_W_per_m_K": 0.67}, "structure": {"cell": {"a": 15.964, "b": 8.874, "c": 10.247, "beta": 111.58}, "sites": [["Ba", "4e", 0, 0.0998, 0.25], ["Ba", "8f", 0.2029, 0.1713, 0.6899], ["V", "8f", 0.0904, 0.1931, -0.0018], ["V", "8f", 0.1108, 0.4767, 0.3647], ["O", "4e", 0, 0.4227, 0.25], ["O", "8f", 0.0198, 0.1584, 0.5459], ["O", "8f", 0.1105, 0.3937, -0.0062], ["O", "8f", 0.1298, 0.0963, 0.8914], ["O", "8f", 0.1438, 0.138, 0.1659], ["O", "8f", 0.1619, 0.3184, 0.4356], ["O", "8f", 0.1669, 0.4516, 0.7729]], "relaxed_in": "r²SCAN", "starting_structure": "a measured one from the Crystallography Open Database"}, "ground_state": {"method": "r²SCAN", "program": "dft", "energy_above_hull_meV_per_atom": 2, "magnetic_order": "none"}, "run_times": {"this_property": ["r²SCAN relaxation in a fixed cell for the elastic constants, 9 runs (40 atoms, 30 k-points): from 74 s (8 steps) to 4.2 min (10 steps) on 16 vCPUs, summing to 18 min."]}}